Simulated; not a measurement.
{"formula": "BaSr2RuO6", "space_group": "P2_1/c", "property": "orbital make-up of the electronic states", "method": {"name": "r²SCAN, with Löwdin's projections of the states", "program": "our DFT code", "known_error": "In our tests on 61 crystals, our DFT code and VASP agreed within 0.05 eV on a centre and 1 point on a share nine times in ten, but another choice of orbitals often changes a share by 10 to 60% of itself, and typically moves a centre by 0.1 eV, or by 0.3 for an early metal's d and 0.7 for a metal's p."}, "notes": ["Our DFT code projects the states on free atoms' orbitals, made orthogonal by Löwdin's method, and our own script averages over energy, so counts and shares are approximate.", "A shell's centre is the mean energy of the middle 80% of its filled states, over all its element's atoms, and its marks are the means around their 10% and 90% points. Its count includes its share of the bonds, so a formally empty shell has one too.", "What a shell has below the lowest energy that is counted, as in the 2s bands of N, O and F, is left out, so its count can be short.", "Energies are from the Fermi level, and states are counted down to −12 eV, or −17 for Ba 5p. A shell may have gaps between its marks, so its centre is a mean and needn't be a level. Weight in a distant band can pull a mark far out, and the centre too.", "Densities of states are of both spins, and are converged to about 5%, except beside narrow peaks and in dips. Those at the Fermi level are averaged over about 0.1 eV, so beside a steep edge they take in its tail.", "The rest of the states lies in shells that aren't named, such as most elements' outer s, or in no orbital, as between the atoms. Most metals' empty p shells aren't projected on, so their neighbours' counts and shares take in part of that weight.", "The empty d shells of Ba and Sr are projected on for the shares, and not for the counts.", "The d shells of Ba and Sr are wide enough to take in part of the neighbours' states, so their weight at the Fermi level can be too high.", "These states are calculated without spin–orbit coupling, which would split Ba 5p.", "The remaining notes are on the crystal's structure and ground state.", "Without a U, r²SCAN can turn an insulating oxide or halide with moments into a metal.", "r²SCAN can give a metal moments that are too large, or that the real one lacks, and can choose the wrong order."], "caution": "The crystal's structure or ground state is in some doubt; see the notes after the results.", "values": {"filled_shells": {"Ba 5p": {"electrons_per_atom": 5.8, "centre_eV": -11.25, "lower_mark_eV": -11.3, "upper_mark_eV": -9.5}, "Ru 4d": {"electrons_per_atom": 5.4, "centre_eV": -4.7, "lower_mark_eV": -5.6, "upper_mark_eV": -0.7}, "O 2p": {"electrons_per_atom": 5.1, "centre_eV": -2.36, "lower_mark_eV": -5.0, "upper_mark_eV": -0.9}}, "states_at_the_fermi_level_per_eV_per_atom": 0.37, "mean_states_per_eV_per_atom_in_ranges_from_the_fermi_level": {"−1.5 to 0 eV": 0.72, "−0.3 to 0 eV": 0.56, "0 to 0.3 eV": 0.33, "0 to 1.5 eV": 0.25}, "shares_at_the_fermi_level_percent": {"O 2p": 53, "Ru 4d": 38, "Sr 4d": 4, "Ba 5d": 1, "the rest": 4}, "states_at_the_fermi_level_per_eV_per_atom_of_its_element": {"Ba 5d": 0.042, "Sr 4d": 0.069, "Ru 4d": 1.43, "O 2p": 0.33}}, "structure": {"cell": {"a": 5.837, "b": 6.291, "c": 10.181, "beta": 124.09}, "sites": [["Ba", "2a", 0, 0, 0], ["Sr", "4e", 0.2188, 0.0517, 0.7346], ["Ru", "2d", 0.5, 0, 0.5], ["O", "4e", 0.1851, 0.1616, 0.4607], ["O", "4e", 0.2669, 0.7488, 0.9145], ["O", "4e", 0.4078, 0.075, 0.293]], "relaxed_in": "r²SCAN", "starting_structure": "a calculated one from the Alexandria database"}, "ground_state": {"method": "r²SCAN", "program": "our DFT code", "energy_above_hull_meV_per_atom": 97, "magnetic_order": "ferromagnetic", "kind_of_order_is_decided_in_this_method": false}, "notes_on_the_results": {"notes": ["Within 1.5 eV of the Fermi level the density of states, per eV and atom and averaged over about 0.1 eV, is highest (1.47) at −1.40 eV. It stays above half of that from −2.18 to −0.83 eV, which reaches beyond those 1.5 eV. Unaveraged, it is under 0.002, as in a gap or a very light band, from about +0.34 to +0.69 eV.", "The remaining notes are on the crystal's structure and ground state.", "The magnetic order is undecided, since the lowest states are too close to rank with confidence.", "The ground state leaves out spin–orbit coupling, which is strong on Ru, and can change or remove the moments, and with them the order and any gap."]}, "run_times": {"this_property": ["Our DFT code, r²SCAN single point with density of states, 2 runs (20 atoms, 180 k-points, 968-point k-mesh for the density of states, spin-polarised): 2.3 to 2.7 min each on 16 vCPUs (AMD EPYC).", "Of these, the runs added for the analysis of the shells (methods run: r²SCAN) used 37 vCPU-minutes.", "Of these, the runs added for the analysis of the Fermi level (methods run: r²SCAN) used 43 vCPU-minutes.", "A calculation may also rest on runs that weren't added for it."]}}